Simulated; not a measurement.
{"formula": "CsTlIn2Br8", "space_group": "I-4", "property": "electric field gradients and quadrupole couplings", "method": {"name": "r²SCAN+rVV10", "program": "dft", "known_error": "In our tests on 74 crystals, 83 quadrupole couplings of various elements lay typically 10% from the measured ones, and within 25% four times in five, though small ones can be far off."}, "notes": ["The gradients are for atoms at rest. Vzz is the tensor's principal value of largest size. A coupling is the size of eQVzz/h, for the isotope's tabulated quadrupole moment Q (Stone, IAEA, INDC(NDS)-0833, 2021). A site's number counts its element's sites in the structure's order.", "Spin–orbit coupling is left out, which can move the gradients at and beside Tl and In. In our tests it moved some heavy elements' by next to nothing, and Bi's in Bi₂Se₃ by over half.", "We haven't compared a gradient at Tl with measurement, so the known error doesn't cover it.", "The remaining notes are on the crystal's structure and ground state.", "Without spin–orbit coupling, the gap in r²SCAN+rVV10 of a halide of Tl or Pb is typically about 10% too narrow.", "With spin–orbit coupling a gap in r²SCAN+rVV10 is usually too narrow, so it needn't be nearer the real one than the gap without."], "values": {"sites": {"Cs": {"Vzz_1e21_V_per_m2": -0.21, "asymmetry": 0.0, "isotope": "133Cs", "quadrupole_coupling_size_MHz": 0.017, "highest_NQR_line_MHz": 0.004}, "Tl": {"Vzz_1e21_V_per_m2": 0.68, "asymmetry": 0.0}, "In1": {"Vzz_1e21_V_per_m2": 0.3, "asymmetry": 0.0, "isotope": "115In", "quadrupole_coupling_size_MHz": 5.57, "highest_NQR_line_MHz": 0.928}, "In2": {"Vzz_1e21_V_per_m2": 3.85, "asymmetry": 0.0, "isotope": "115In", "quadrupole_coupling_size_MHz": 71.9, "highest_NQR_line_MHz": 12.0}, "Br1": {"Vzz_1e21_V_per_m2": 37.7, "asymmetry": 0.06, "Vzz_axis": "towards a neighbouring In", "isotope": "79Br", "quadrupole_coupling_size_MHz": 281, "highest_NQR_line_MHz": 141}, "Br2": {"Vzz_1e21_V_per_m2": 36.6, "asymmetry": 0.19, "Vzz_axis": "towards a neighbouring In", "isotope": "79Br", "quadrupole_coupling_size_MHz": 273, "highest_NQR_line_MHz": 137}}}, "structure": {"cell": {"a": 7.359, "c": 16.491}, "sites": [["Cs", "2a", 0, 0, 0], ["Tl", "2c", 0, 0.5, 0.25], ["In", "2b", 0, 0, 0.5], ["In", "2d", 0, 0.5, 0.75], ["Br", "8g", 0.1455, 0.2408, 0.4118], ["Br", "8g", 0.1637, 0.7403, 0.8315]], "relaxed_in": "r²SCAN+rVV10", "starting_structure": "a calculated one from the Alexandria database"}, "ground_state": {"method": "r²SCAN+rVV10", "program": "dft", "energy_above_hull_meV_per_atom": 43, "magnetic_order": "none"}, "notes_on_the_results": {"notes": ["By Löwdin's projections, Br1's p orbital along the axis of Vzz holds 1.57 electrons, and the two across it 1.89 each on average; Br2's p orbital along the axis of Vzz holds 1.57 electrons, and the two across it 1.89 each on average. These counts move charge from anions to cations, so they compare only between sites with like neighbours, and to about 0.03 electron. In our tests such counts followed large changes of a gradient, but not always those of about 10%."]}, "run_times": {"this_property": ["r²SCAN+rVV10 single point with electric field gradients (12 atoms, 5×5×5 k-mesh): 22 s on 16 vCPUs (Intel Xeon).", "r²SCAN+rVV10 single point (12 atoms, 5×5×5 k-mesh): 29 s on 16 vCPUs (Intel Xeon).", "Together these used 14 vCPU-minutes."]}}